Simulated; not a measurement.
{"formula": "Hf2NiPd3", "space_group": "P4mm", "property": "electric field gradients and quadrupole couplings", "method": {"name": "r²SCAN", "program": "our DFT code", "known_error": "In our tests on 74 crystals, 83 quadrupole couplings of various elements lay typically 10% from the measured ones, and within 25% four times in five, though small ones can be far off."}, "notes": ["The gradients are for atoms at rest. Vzz is the tensor's principal value of largest size. A coupling is the size of eQVzz/h, for the isotope's tabulated quadrupole moment Q (Stone, IAEA, INDC(NDS)-0833, 2021). A site's number counts its element's sites in the structure's order.", "Spin–orbit coupling is left out, which can move the gradients at and beside Hf. In our tests it moved some heavy elements' by next to nothing, and Bi's in Bi₂Se₃ by over half.", "The gradient at Ni is less sure than the known error says. In our repeats of gradients over 0.3 × 10²¹ V/m² that passed our other checks, our DFT code's and VASP's sizes differed by over a quarter at 17 of 48 sites of Ni and 12 of 44 of Ir, against 4% of all others."], "caution": "Some of these results are doubtful; see the notes after them.", "structure": {"cell": {"a": 3.354, "c": 8.61}, "sites": [["Hf", "1a", 0, 0, 0], ["Hf", "1b", 0.5, 0.5, 0.4839], ["Ni", "1a", 0, 0, 0.3327], ["Pd", "1a", 0, 0, 0.649], ["Pd", "1b", 0.5, 0.5, 0.167], ["Pd", "1b", 0.5, 0.5, 0.8354]], "relaxed_in": "r²SCAN", "starting_structure": "a calculated one from the Open Quantum Materials Database"}, "values": {"sites": {"Hf1": {"Vzz_1e21_V_per_m2": 3.67, "asymmetry": 0.0, "Vzz_axis": "along c (along its bonds to Ni and Pd)", "isotope": "177Hf", "quadrupole_coupling_size_MHz": 299, "highest_NQR_line_MHz": 64.2}, "Hf2": {"Vzz_1e21_V_per_m2": 4.64, "asymmetry": 0.0, "Vzz_axis": "along c (towards a neighbouring Pd)", "isotope": "177Hf", "quadrupole_coupling_size_MHz": 378, "highest_NQR_line_MHz": 81.0}, "Ni": {"Vzz_1e21_V_per_m2": -5.66, "asymmetry": 0.0, "isotope": "61Ni", "quadrupole_coupling_size_MHz": 22.2, "highest_NQR_line_MHz": 11.1}, "Pd1": {"Vzz_1e21_V_per_m2": -11.1, "asymmetry": 0.0, "isotope": "105Pd", "quadrupole_coupling_size_MHz": 177, "highest_NQR_line_MHz": 53.2}, "Pd2": {"Vzz_1e21_V_per_m2": -6.62, "asymmetry": 0.0, "isotope": "105Pd", "quadrupole_coupling_size_MHz": 106, "highest_NQR_line_MHz": 31.7}, "Pd3": {"Vzz_1e21_V_per_m2": -9.92, "asymmetry": 0.0, "isotope": "105Pd", "quadrupole_coupling_size_MHz": 158, "highest_NQR_line_MHz": 47.5}}}, "ground_state": {"method": "r²SCAN", "program": "our DFT code", "energy_above_hull_meV_per_atom": 66, "magnetic_order": "none"}, "notes_on_the_results": {"notes": ["The gradient at Pd1, Pd2 and Pd3 is what is left of large parts that cancel. In our repeats of gradients over 0.3 × 10²¹ V/m² that passed our other checks, our DFT code's and VASP's sizes differed by over a quarter at 3 of 36 sites of Pd and 12 of 55 of Pt.", "At Ni, Pd1, Pd2 and Pd3, a coarser mesh of k-points may change the gradient by up to a quarter, or by 0.04 × 10²¹ V/m² where it is small."]}, "run_times": {"this_property": ["Our DFT code, r²SCAN single point with electric field gradients (6 atoms, 4,046 k-points): 26 s on 16 vCPUs (AMD EPYC).", "Our DFT code, r²SCAN single point with electric field gradients (6 atoms, 1,960 k-points): 55 s on 4 vCPUs (Intel Xeon).", "Together these used 11 vCPU-minutes."]}}